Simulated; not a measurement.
{"formula": "CaLa3Zn4", "space_group": "P4/mmm", "property": "optical response and colour of a metal", "method": {"name": "r²SCAN", "program": "dft", "known_error": "In our tests on 21 metals, its reflectance near 633 nm missed the measured one by 4 percentage points in the median, but by 19 to 28 in copper, TiN and AuAl₂, and in an earlier test by 38 in VN."}, "notes": ["The spectrum is that of independent particles, without local fields or spin–orbit coupling. The free electrons' damping isn't calculated, but taken as 0.1 eV. The transitions between bands are smeared by 0.1 eV, and their lifetimes, which would smooth peaks and dips, are left out.", "A reflectance is a flat surface's at normal incidence, and the colour is that of its mirror reflection in daylight. They and ε are means over polarisations. The film is free-standing and has that mean ε, and the sunlight is AM1.5G. The sphere is far smaller than the wavelength, and a value for a range is a mean over photon energy. The dip is the lowest clear local minimum from 390 to 750 nm, and its place is only rough.", "These are the figures of the magnetic order that is given, and can change much with that order. The plasma energy and colour can be far off if the moments are false. r²SCAN misplaces the f levels of La, so the transitions from or to them are unreliable.", "The lowest plasmon is taken as the first energy at which ε₁ rises through zero with an ε₂ under 2, or under 5 if that zero is sharp. The strongest peak of energy loss can lie far higher. Over 8 eV ε₁ often grazes zero, so the plasmon can be many eV wide, and another zero could have counted. Its energy hasn't been tested against measurement."], "caution": "The crystal's structure or ground state is in some doubt; see the notes after the results.", "structure": {"cell": {"a": 5.285, "c": 7.459}, "sites": [["Ca", "1a", 0, 0, 0], ["La", "1b", 0, 0, 0.5], ["La", "1c", 0.5, 0.5, 0], ["La", "1d", 0.5, 0.5, 0.5], ["Zn", "4i", 0, 0.5, 0.2451]], "relaxed_in": "r²SCAN", "starting_structure": "a calculated one from the Alexandria database"}, "values": {"unscreened_plasma_energy_of_free_electrons_eV": 3.42, "least_unscreened_plasma_energy_over_polarisations_eV": 3.28, "polarisation_of_plasmon_and_onset": "none, as they are those of the mean ε", "lowest_plasmon_eV": 11.62, "interband_onset_eV": null, "reflectance_percent": {"450 nm": 65, "550 nm": 62, "633 nm": 60, "650 nm": 60}, "permittivity_at_633_nm": {"ε1": -5.7, "ε2": 21}, "dip_in_reflectance": {"wavelength_nm": 700, "reflectance_percent": 59}, "interband_ε2": {"0.5 eV": 76, "0.75 eV": 46, "1 eV": 31, "1.25 eV": 27, "1.5 eV": 23, "2 eV": 20, "3 eV": 6.0, "5 eV": 4.8}, "plasmonic_quality_−ε1/ε2_at_633_nm": 0.27, "colour_CIELAB": {"L*": 83, "a*": -4, "b*": -2, "C*": 4}, "sunlight_absorbed_by_an_opaque_piece_percent": 37, "daylight_through_a_10_nm_film_percent": 22, "width_of_hyperbolic_range_eV": 0.0, "absorption_of_a_small_sphere_in_water_um2_per_um3": {"400 to 700 nm": 23, "700 to 1350 nm": 5.7}, "mean_interband_ε2_from_800_to_2500_nm": 37}, "ground_state": {"method": "r²SCAN", "program": "dft", "energy_above_hull_meV_per_atom": 11, "magnetic_order": "ferromagnetic", "kind_of_order_is_decided_in_this_method": false}, "notes_on_the_results": {"notes": ["The free electrons' plasma energy is 3.42 eV (3.5 across c and 3.3 along c). With the transitions between bands, the lowest plasmon lies at 11.62 eV, where the mean ε₁ rises through zero and ε₂, with the free electrons' part, is 0.29.", "Up to 8 eV, the mean ε₂ of the transitions between bands has a local peak of 8.5 at 4.6 eV. It is already over 1 at 0.3 eV, the lowest energy that is looked at, so no onset is given. A clear window, in which it stays under 1 just above the plasmon, is looked for only where the plasmon lies under 5 eV.", "The absorption of a small sphere of it in water has no strong, clear peak between 0.5 and 5 eV, but rises to 111 μm² per μm³ by 5 eV. The sphere's plasmon needs ε₁ near −3.5 and a small ε₂.", "The remaining notes are on the crystal's structure and ground state.", "The magnetic order is undecided, since a rougher run with opposed spins, which are slight within the atomic spheres, ended near or below parallel spins and wasn't followed up. DFT often gives a metal weak moments that the real one lacks, so this one's may not be real."]}, "run_times": {"this_property": ["r²SCAN single point with independent-particle optics (8 atoms, 490 k-points, 245-point k-mesh for the optics, 146 bands, k·p interpolation between the k-points, spin-polarised): 3.1 min on 4 vCPUs (AMD EPYC)."]}}